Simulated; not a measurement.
{"formula": "TlBe2VF8", "space_group": "R-3", "property": "magnetic ground state among collinear orders", "method": {"name": "r²SCAN+U (U = 1 eV on V)", "program": "dft", "known_error": "On oxides and halides with a U in our tests, it told rightly whether a magnet has a net moment or is an antiferromagnet in 158 of 184, missed measured ordered moments by 0.3 μB on average, and gave an order to 10 of 11 that really have none. Its competing phases and elements may have used any of our builds. Put on one zero, their energies agreed within 0.13 meV per atom in nine of ten, but about one magnetic run in fifty ended in another state."}, "notes": ["The moments are spins alone, and a site's is that within a sphere whose radius is about 0.4 of its atom's shortest bond.", "The values with spin–orbit coupling rest on a further run, with no atom moved and the spins started along c. All the others leave it out.", "In our tests on five chlorides and bromides, the gap in r²SCAN with a U was up to 1.5 eV too narrow. We have tested no fluoride, whose gap may be several eV too narrow."], "caution": "Some of these results are doubtful; see the notes after them.", "values": {"magnetic_order": "ferromagnetic", "kind_of_order_is_decided_in_this_method": false, "net_moment_μB_per_formula_unit": 2.0, "magnetisation_T": 0.14, "site_moments_μB": {"V": 1.55}, "with_spin_orbit": {"sizes_of_spin_moments_μB": {"V": 1.55}, "net_spin_moment_μB_per_formula_unit": 2.0}, "without_it_on_the_same_k_points": {"sizes_of_spin_moments_μB": {"V": 1.55}, "net_spin_moment_μB_per_formula_unit": 2.0}, "list_of_orders": [{"order": "parallel spins", "energy_meV_per_magnetic_atom": 0}, {"order": "spins opposed in none of the V–V pairs at 4.82 Å and all at 8.54 Å", "energy_meV_per_magnetic_atom": 0.0}, {"order": "spins opposed in 2/3 of the V–V pairs at 4.82 Å and 1/3 at 8.54 Å", "energy_meV_per_magnetic_atom": 0.1}, {"order": "spins opposed in 2/3 of the V–V pairs at 4.82 Å and 2/3 at 8.54 Å", "energy_meV_per_magnetic_atom": 0.1}]}, "structure": {"cell": {"a": 4.817, "c": 24.227}, "sites": [["Tl", "3a", 0, 0, 0], ["Be", "6c", 0, 0, 0.2377], ["V", "3b", 0, 0, 0.5], ["F", "6c", 0, 0, 0.2991], ["F", "18f", 0.0138, 0.3813, 0.8806]], "relaxed_in": "r²SCAN+U (U = 1 eV on V)", "starting_structure": "a calculated one from the Alexandria database"}, "ground_state": {"method": "r²SCAN+U", "program": "dft", "energy_above_hull_meV_per_atom": 17}, "notes_on_the_results": {"notes": ["By their coarse meshes of k-points, the list's energies can be several meV off.", "The lowest orders that were compared lie within 1 meV per magnetic atom of each other, so in this method the crystal would order only below about 10 K, if at all, unless other pairs of spins couple more strongly.", "The magnetic order is undecided, since the lowest states are too close to rank with confidence. One of them has opposed spins and no net moment, and the values are for another.", "This is the lowest state found from five collinear starts. The list's distances and energies, per V, are from rougher runs with fewer k-points, on the structure relaxed from parallel spins. With the full k-points, and relaxed only where that promised a gain, the best other state lies within 0.1 meV per V of it. The list leaves out the state without moments, which lies at +2294.", "The electrons with a U may settle in several states, and this is the lowest that a search found in this cell."]}}